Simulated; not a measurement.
{"formula": "PaZrN3", "space_group": "C2/m", "property": "band gap", "method": {"name": "HSE06, without phonons or spin–orbit coupling, but for the values that name the coupling", "program": "dft", "known_error": "In our three tests on gaps that end in an empty f level, HSE06 without spin–orbit coupling lay 0 to 1.1 eV above the measured optical gap."}, "notes": ["HSE06's band edges were sought on its k-mesh, at points where the ground state's bands lie at or near their edges, and where its own levels pointed to a narrower gap. So a place that symmetry doesn't fix is usually taken from those bands, and is only rough.", "The change that spin–orbit coupling makes to the gap is from HSE06 made self-consistent with it.", "Coordinates of k are in the reciprocal axes of the conventional cell.", "The remaining notes are on the crystal's structure and ground state.", "Few compounds of Pa have been made, so a missing competing phase is likelier than usual."], "structure": {"cell": {"a": 13.002, "b": 3.622, "c": 6.313, "beta": 117.77}, "sites": [["Pa", "4i", 0.1329, 0, 0.2846], ["Zr", "4i", 0.3818, 0, 0.207], ["N", "4i", 0.0641, 0, 0.8866], ["N", "4i", 0.2649, 0, 0.7887], ["N", "4i", 0.4145, 0, 0.5745]], "relaxed_in": "r²SCAN", "starting_structure": "a calculated one from the Alexandria database"}, "values": {"band_gap_eV": 2.24, "gap_type": "indirect", "valence_top_at": "zone-boundary point k = (1, 0, −0.5)", "conduction_bottom_at": "near k = (1, 0.27, 0)", "least_direct_gap_eV": 2.5, "least_direct_gap_at": "near k = (1, 0.35, 0)", "band_gap_with_spin_orbit_eV": 2.25, "least_direct_gap_with_spin_orbit_eV": 2.49}, "ground_state": {"method": "r²SCAN", "program": "dft", "energy_above_hull_meV_per_atom": 34, "band_gap_eV": 1.5, "band_gap_with_spin_orbit_eV": 1.47, "magnetic_order": "none"}, "run_times": {"this_property": ["HSE06 single point with band energies, 2 runs (10 atoms): 40 s (36 k-points, bands at 4 k-points) and 2.8 min (80 k-points, bands at 7 k-points) on 16 vCPUs (Intel Xeon).", "HSE06+SOC single point with band energies (10 atoms, 36 k-points, bands at 4 k-points): 4.8 min on 16 vCPUs (Intel Xeon).", "Together these used 2.2 vCPU-hours."]}}